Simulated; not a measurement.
{"formula": "Yb2Ni7", "space_group": "R-3m", "property": "orbital make-up of the electronic states", "method": {"name": "r²SCAN, with Löwdin's projections of the states", "program": "our DFT code", "known_error": "In our tests on 61 crystals, our DFT code and VASP agreed within 0.05 eV on a centre and 1 point on a share nine times in ten, but another choice of orbitals often changes a share by 10 to 60% of itself, and typically moves a centre by 0.1 eV, or by 0.3 for an early metal's d and 0.7 for a metal's p."}, "notes": ["Our DFT code projects the states on free atoms' orbitals, made orthogonal by Löwdin's method, and our own script averages over energy, so counts and shares are approximate.", "A shell's centre is the mean energy of the middle 80% of its filled states, over all its element's atoms, and its marks are the means around their 10% and 90% points. Its count includes its share of the bonds, so a formally empty shell has one too.", "Energies are from the Fermi level, and states are counted down to −12 eV, or −17 for Yb 5d. A shell may have gaps between its marks, so its centre is a mean and needn't be a level. Weight in a distant band can pull a mark far out, and the centre too.", "Densities of states are of both spins, and are converged to about 5%, except beside narrow peaks and in dips. Those at the Fermi level are averaged over about 0.1 eV, so beside a steep edge they take in its tail.", "The rest of the states lies in shells that aren't named, such as most elements' outer s, or in no orbital, as between the atoms. Most metals' empty p shells aren't projected on, so their neighbours' counts and shares take in part of that weight.", "The d shell of Yb is wide enough to take in part of the neighbours' states, so its weight in the filled states and at the Fermi level can be too high.", "These states are calculated without spin–orbit coupling, which would split Yb 4f.", "The remaining notes are on the crystal's structure and ground state.", "r²SCAN binds trivalent Yb too weakly, by about 0.6 eV for each Yb atom beyond its usual error, and divalent YbCl₂ by 0.4, in our tests against measurement. It also puts Yb's filled 4f levels too high, which narrows the gap of a compound of divalent Yb or closes it.", "r²SCAN can give a metal moments that are too large, or that the real one lacks, and can choose the wrong order."], "caution": "The crystal's structure or ground state is in some doubt; see the notes after the results.", "structure": {"cell": {"a": 4.881, "c": 35.623}, "sites": [["Yb", "6c", 0, 0, 0.3518], ["Yb", "6c", 0, 0, 0.4486], ["Ni", "3a", 0, 0, 0], ["Ni", "6c", 0, 0, 0.1119], ["Ni", "6c", 0, 0, 0.2218], ["Ni", "9d", 0.5, 0, 0.5], ["Ni", "18h", 0.1665, 0.8335, 0.724]], "relaxed_in": "r²SCAN", "starting_structure": "a calculated one from the Materials Project"}, "values": {"filled_shells": {"Yb 5d": {"electrons_per_atom": 2.3, "centre_eV": -3.0, "lower_mark_eV": -5.5, "upper_mark_eV": -0.9}, "Yb 4f": {"electrons_per_atom": 13.6, "centre_eV": -0.74, "lower_mark_eV": -1.4, "upper_mark_eV": -0.2}, "Ni 3d": {"electrons_per_atom": 8.8, "centre_eV": -1.96, "lower_mark_eV": -3.5, "upper_mark_eV": -0.6}}, "states_at_the_fermi_level_per_eV_per_atom": 1.67, "mean_states_per_eV_per_atom_in_ranges_from_the_fermi_level": {"−1.5 to 0 eV": 3.76, "−0.3 to 0 eV": 2.16, "0 to 0.3 eV": 0.95, "0 to 1.5 eV": 0.59}, "shares_at_the_fermi_level_percent": {"Yb 4f": 51, "Ni 3d": 40, "Yb 5d": 3, "the rest": 6}, "states_at_the_fermi_level_per_eV_per_atom_of_its_element": {"Yb 5d": 0.26, "Yb 4f": 3.8, "Ni 3d": 0.86}}, "ground_state": {"method": "r²SCAN", "program": "our DFT code", "energy_above_hull_meV_per_atom": 0, "magnetic_order": "ferromagnetic", "kind_of_order_is_decided_in_this_method": false}, "notes_on_the_results": {"notes": ["Within 1.5 eV of the Fermi level the density of states, per eV and atom and averaged over about 0.1 eV, is highest (5.48) at −0.55 eV. It stays above half of that from −1.38 to −0.33 eV. Within 1.5 eV of the Fermi level it is lowest (0.38) at +0.95 eV.", "The remaining notes are on the crystal's structure and ground state.", "The magnetic order is undecided, since the lowest states are too close to rank with confidence.", "Spin–orbit coupling takes the ground state's density of states at the Fermi level from 1.67 to 2.20 per eV per atom. So large a change may come from a sharp peak, and is then unreliable."]}, "run_times": {"this_property": ["Our DFT code, r²SCAN single point with density of states, with its SCF unconverged (18 atoms, 9×9×9 k-mesh, 16×16×16 k-mesh for the density of states, spin-polarised): 5.1 min on 16 vCPUs (AMD EPYC).", "Our DFT code, r²SCAN single point with density of states (18 atoms, 9×9×9 k-mesh, 16×16×16 k-mesh for the density of states, spin-polarised): 24 min on 32 vCPUs (Intel Xeon).", "Together these used 14 vCPU-hours."]}}